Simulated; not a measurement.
{"title": "A matched pair for the selective deposition of Ru: Ru(acac)₃, with AcOH as the inhibitor, on Cu(111) and on SiOCH", "precursor": "Ru(acac)₃ [tris(acetylacetonato)ruthenium]", "inhibitor": "AcOH [acetic acid]", "co-reactant": "H₂ [hydrogen]", "series": ["Selective deposition: each precursor, after AcOH [acetic acid], on two surfaces. The first is bare Cu(111), and the second is methylated amorphous SiO₂ (a model of SiOCH), with 2.8 Si–CH₃ and 1.4 OH per nm²", "Selective deposition: Ru(acac)₃ [tris(acetylacetonato)ruthenium], after each inhibitor, on two surfaces. The first is bare Cu(111), and the second is methylated amorphous SiO₂ (a model of SiOCH), with 2.8 Si–CH₃ and 1.4 OH per nm²"], "method": "Plane-wave PAW DFT, on periodic slabs. Learned potentials quenched any glass and proposed the poses and paths, and r²SCAN+rVV10 refined the lowest, so it gives the structures, bond lengths and charges. The other functionals' energies are single points on those structures, with hybrids only where the slab has a gap. A lower pose or path may exist, and only a few sorts of first reaction were searched. On a layer those were up to three sorts at what is left of the surface, and one attack on the inhibitor.", "known_errors": "Such calculations failed our test of whether they predict a measured selectivity. A kinetic rule, which we fixed beforehand, turned their energies into a call of growth on one surface, on the other, or with no selectivity. It was right for 22 of 50 published cases (44%), where always saying “no selectivity” is right for 25. Of the 25 selective cases it got 6 and had 3 backwards, and it called 9 of the other 25 selective. Where all the functionals agreed it was right for 19 of 38. On 24 further cases it got 11, as does that same guess. This tests the slabs, the energies and that rule together, and says nothing of any one energy's accuracy. The simpler comparisons of rates that are given here weren't tested themselves, and neither they nor the methods' agreement should be read as a forecast of whether or where a film grows. Each surface is one small, ideal patch, which is taken to stay as it is. A rate is that of the most reactive site that was found, however scarce, so a face with few such sites can seem as reactive as one with many. Steps, grain boundaries, dirt, later reactions, the precursor's decomposition in the gas and the growth of nuclei are left out, so a ratio of first steps' rates isn't a film's selectivity. This method's transition states missed our check against measurements: r²SCAN+rVV10 put 18 of 19, mostly of small molecules on silicon and metals, lower against the gas than experiments do, and was off by 0.38 eV on average (76% of their mean size, or 3.7 decades in a rate at 250 °C), and rev-vdW-DF2 by 0.30 eV (59%). A second check judged r²SCAN+rVV10's mean errors by pass marks that we fixed beforehand. Its measurements are mostly of small molecules, and its desorptions mostly of weakly bound ones, near 200 K. The 55 free-energy barriers to desorption from metals were 22% off, mostly too high, which passes, but is no better than guessing one value for all (rev-vdW-DF2 was 30% off, mostly too low, and misses). Without Au and Ag r²SCAN+rVV10's error is 32%, which would miss. The 31 on bare oxides and graphite were 18% off, which passes (rev-vdW-DF2 was 29% off, and misses). The 20 prefactors of desorption were 1.5 decades off, mostly too high, which only just passes, but is no better than guessing one value for all. The 16 free-energy barriers to a first reaction on metals were 26% off, mostly too low, which misses (rev-vdW-DF2 was 26% off, mostly too low, and misses). The 14 free-energy barriers to a layer's decomposition on metals were 51% off, mostly too high, which misses, and is no better than guessing one value for all (rev-vdW-DF2 was 50% off, and misses). The worst was four times too high, in a perfect layer that left its fragments no free site, and 3 more layers gave no value. The 10 chances that a precursor reacts at a collision were 4.2 decades off, too high in 8, which misses, and is no better than guessing one value for all (rev-vdW-DF2 was 4.0 decades off, too high in 8, and misses). About half of those references are our estimates from the dose that saturates a face, whereas the calculation is for its best site. The 12 chances that H₂ or CH₄ reacts at a collision with a metal were 1.6 decades off, too high in 12, which passes (rev-vdW-DF2 was 1.0 decades off, too high in 10, and passes). The 43 full layers' densities were 27% off, which misses. On metals the outcome was right for 42 of 43 molecules that react on heating, and 18 of 27 that leave whole, which misses. Another 5 of its slowest cases hadn't ended. No rate was checked for a precursor of Mo, Ru or Hf, on a native oxide, or for any precursor on a layer. The SiOCH slab may not be in its lowest form. ", "definitions": "Energies are electronic ones, in eV, with no zero-point term. A binding energy, a top and a reaction energy count from the surface and the molecule apart, and are negative where they lie lower. A reaction's top is its highest saddle, or what stands in for one, and its products may lie higher still. Its barrier is that top above the whole molecule's bound state, as it's given. No barrier was searched between that state and the gas or a path's start, so the desorption barrier is taken as the binding's size. A reaction's values are those of the site where its path was followed, and its product may lie lower at another. A table of the fastest reaction's rates takes each method's own fastest at each temperature. But on a layer each reaction's way in from the gas was followed too, and gives the top where it's the harder step. A layer's loss counts from the intact layer, with any co-reactant apart. It's that of one of the better-held molecules, so a weaker one may go sooner, and the last ones later. A method that has no value for it is given r²SCAN+rVV10's in the fates. Those and the uptakes are a freshly dosed layer's, before any co-reactant. A star marks what is bound to the surface, and ·H a molecule or ligand that has taken up a hydrogen.", "rates": {"about": "Rates are by transition-state theory, from each named method's energies on r²SCAN+rVV10's structures, with a value for each temperature. The spread is the range of the methods' logarithms. rev-vdW-DF2 and optB88-vdW are close kin, so their agreement shows little. Gases are ideal, with their translation, rigid rotation, symmetry number and spin. Calculated vibrations are r²SCAN+rVV10's harmonic ones, of the whole molecule and of the surface's light atoms that it engages. A small imaginary one counts as real, and any under 50 cm⁻¹ is raised to that. Estimated vibrations come from a rule of ours, which turns a gas's rigid motions into soft vibrations and is fitted to calculated ones, so their prefactors are only typical ones. On 919 calculated states, most of them outside that fit, it misses the free energy's thermal part by 12% on average (about 13-fold in a rate at 280 °C), and by far more with bulky ligands, so it's shifted to match a like calculated state where there is one. For a bulky precursor that is bonded or reacting on an insulator's layer, that shift instead comes from fits of ours to how tightly its structure is held, made on about 4,000 calculated states. With each face left out in turn, they miss those states' thermal part by 5% on average (about threefold in a rate at 250 °C). They're less sure in the most crowded states, and at a top that is no saddle. On a conductor's layer the same fits are used, and are less sure, since they were made on insulators. They're corrected there by half of their mean miss on the clean face, for that precursor or else for others. Every site is taken to cover 0.2 nm², to match the calculated one, to ignore its neighbours and to trap each molecule that strikes it while it's empty. Desorption follows from that by detailed balance. “At once” marks a constant over kT/h, about 10¹³ s⁻¹, where this theory fails and no spread is given. A reaction's rate is how fast an unreacted site is converted for good, if that were its only reaction. A product can fall back until its by-product leaves, or until a further step uses it up, which is assumed to take a second. Only the time that a site spends unreacted is counted, so a rate can exceed that step's. A layer's group that leaves as a molecule counts as lost only once it's in the gas. An H atom that splits off an arriving molecule on a metal is assumed not to return. The rate includes the wait for a molecule, so it can't exceed the collisions, and methods that all reach that limit may still differ on the barrier. Tunnelling, other conformers and a weakly bound molecule's free gliding are left out, so the spread isn't the whole error. These are single steps on an ideal face, and not rates of growth.", "celsius": [150, 250, 350], "pressures_Pa": {"precursor": 10, "inhibitor": 100, "co-reactant": 100}}, "surfaces": {"Cu(111)": {"is": "bare Cu(111)", "work_function_eV": {"r²SCAN+rVV10": 4.94}}, "SiOCH": {"is": "methylated amorphous SiO₂ (a model of SiOCH), with 2.8 Si–CH₃ and 1.4 OH per nm²", "note": "This is one patch of 1.5 nm² of one glass, whose sites differ from each other and from other patches'. It has strained small rings, and hollows about 5 Å deep. Its methyls are all on top, where a real low-k film also has them inside, and often pores.", "slab's_band_edges_from_the_vacuum_eV": {"r²SCAN+rVV10": {"highest_filled": -7.73, "lowest_empty": -1.43}, "HSE06-D3(BJ)": {"highest_filled": -8.57, "lowest_empty": -1.24}}}}, "precursor_on_the_clean_surfaces": {"Cu(111)": {"cell": "1.48 nm², 108 atoms before the gas, 3×3 k-points and 540 eV", "doubts": ["Some of these results are doubtful; see the notes after them."], "whole_molecule": {"held_by": "2 bonds between its O and the face's Cu and 2 bonds between its C and the face's Cu", "shortest_distances_Å": {"its O to the face's Cu": 2.13, "its C to the face's Cu": 2.32}, "its_most_stretched_bond": "Ru–O, by 4%", "bader_charge_of_the_bound_molecule_e": -0.54, "binding_energy_eV": {"r²SCAN+rVV10": -1.18, "rev-vdW-DF2": -0.52, "optB88-vdW": -0.76, "spread": "0.66 eV (56%)"}, "vibrations": "calculated", "desorption": {"log10_prefactor_per_second_at_250_C": 21.0, "log10_rate_constant_per_second": {"r²SCAN+rVV10": [7.1, 9.8, 11.6], "rev-vdW-DF2": ["at once", "at once", "at once"], "optB88-vdW": [12.1, "at once", "at once"]}}}, "fastest_reaction_by_r²SCAN+rVV10_at_250_C": {"equation": "Ru(acac)₃ → C₁₅H₂₀O₆Ru* + H*, by C–H scission", "doubts": ["Some of these results are doubtful; see the notes after them."], "sort": "scission of one of its C–H bonds", "lengths_at_its_top_Å": {"C–H, parting": 1.59}, "bader_charge_of_the_gas's_atoms_at_its_end_e": -0.84, "barrier_eV": {"r²SCAN+rVV10": 0.74, "rev-vdW-DF2": 0.82, "optB88-vdW": 0.93, "spread": "0.19 eV (26%)"}, "top_eV": {"r²SCAN+rVV10": -0.44, "rev-vdW-DF2": 0.3, "optB88-vdW": 0.17, "spread": "0.74 eV (168%)"}, "reaction_energy_eV": {"r²SCAN+rVV10": -1.27, "rev-vdW-DF2": -0.46, "optB88-vdW": -0.66, "spread": "0.81 eV (64%)"}, "vibrations": "calculated", "log10_prefactor_per_second_at_250_C": 12.9, "notes_on_the_results": {"doubts": ["By r²SCAN+rVV10 at 250 °C its H could return within a second, so its rate holds only if that H is carried off."]}}, "log10_rate_of_the_fastest_reaction_per_site_per_second": {"r²SCAN+rVV10": [3.9, 1.4, 0.5], "rev-vdW-DF2": [-5.7, -5.7, -5.5], "optB88-vdW": [-1.9, -4.4, -4.4], "spread": [9.6, 7.1, 6.0]}, "other_reactions": [{"equation": "Ru(acac)₃ → Ru(acac)₂* + acac*", "r²SCAN+rVV10": {"reaction_energy_eV": -1.62}, "notes_on_the_results": {"doubts": ["At 250 °C its product mostly falls back."]}}], "notes_on_the_results": {"doubts": ["The lowest pose, at -2.17 eV in r²SCAN+rVV10, has one of the molecule's own bonds open. It isn't taken as the bound molecule, as a reaction's path opens such a bond on its way. That can be easy, and a molecule that settles in that pose is held more firmly, and may face higher barriers, than is given."]}}, "SiOCH": "It isn't given here."}, "inhibitor_on_the_clean_surfaces": {"Cu(111)": {"cell": "0.88 nm², 64 atoms before the gas, 4×4 k-points and 540 eV", "whole_molecule": {"held_by": "1 bond between its O and the face's Cu", "shortest_distances_Å": {"its O to the face's Cu": 2.08}, "bader_charge_of_the_bound_molecule_e": -0.03, "binding_energy_eV": {"r²SCAN+rVV10": -0.67, "rev-vdW-DF2": -0.47, "optB88-vdW": -0.52, "spread": "0.20 eV (30%)"}, "vibrations": "calculated", "desorption": {"log10_prefactor_per_second_at_250_C": 16.1, "log10_rate_constant_per_second": {"r²SCAN+rVV10": [9.0, 10.4, 11.3], "rev-vdW-DF2": [11.4, 12.3, 12.9], "optB88-vdW": [10.8, 11.8, 12.5], "spread": [2.4, 1.9, 1.6]}}}, "fastest_reaction_by_r²SCAN+rVV10_at_250_C": {"equation": "AcOH → OAc* + H*, by O–H scission", "doubts": ["Some of these results are doubtful; see the notes after them."], "sort": "scission of its O–H bond", "lengths_at_its_top_Å": {"O–H, parting": 1.51}, "bader_charge_of_the_gas's_atoms_at_its_end_e": -0.95, "barrier_eV": {"r²SCAN+rVV10": 0.68, "rev-vdW-DF2": 0.71, "optB88-vdW": 0.72, "spread": "0.04 eV (6%)"}, "vibrations": "calculated", "log10_prefactor_per_second_at_250_C": 13.1, "notes_on_the_results": {"doubts": ["By r²SCAN+rVV10 at 250 °C its H could return within a second, so its rate holds only if that H is carried off."]}}, "log10_rate_of_the_fastest_reaction_per_site_per_second": {"r²SCAN+rVV10": [3.5, 3.2, 3.1], "rev-vdW-DF2": [0.8, 1.0, 1.2], "optB88-vdW": [1.3, 1.4, 1.6], "spread": [2.7, 2.2, 1.9]}, "other_reactions": [{"equation": "AcOH → C₂H₃O₂* + H*, by C–H scission"}]}, "SiOCH": {"cell": "1.45 nm², 109 atoms before the gas, 1×1 k-points and 540 eV", "doubts": ["Some of these results are doubtful; see the notes after them."], "whole_molecule": {"held_by": "1 hydrogen bond between its O and the face's H and 1 hydrogen bond between its H and the face's O", "shortest_distances_Å": {"its O to the face's H": 1.76, "its H to the face's O": 1.98}, "bader_charge_of_the_bound_molecule_e": 0.01, "binding_energy_eV": {"r²SCAN+rVV10": -0.85, "rev-vdW-DF2": -0.79, "optB88-vdW": -0.95, "HSE06-D3(BJ)": -0.86, "ωB97M-V": -0.85, "spread": "0.16 eV (19%)"}, "vibrations": "calculated", "desorption": {"log10_rate_constant_per_second": {"r²SCAN+rVV10": [8.2, 9.9, 11.1], "rev-vdW-DF2": [8.9, 10.5, 11.5], "optB88-vdW": [7.0, 8.9, 10.2], "HSE06-D3(BJ)": [8.1, 9.9, 11.0], "ωB97M-V": [8.2, 9.9, 11.1], "spread": [1.9, 1.6, 1.3]}}}, "fastest_reaction_by_r²SCAN+rVV10_at_250_C": {"equation": "OH* + AcOH → OAc* + H₂O", "sort": "condensation of its O–H with the face's O–H group", "lengths_at_its_top_Å": {"O–H, parting": 1.18, "Si–O, parting": 1.8, "H–O, forming": 1.21, "Si–O, forming": 1.83}, "barrier_eV": {"r²SCAN+rVV10": 0.83, "rev-vdW-DF2": 0.84, "optB88-vdW": 0.92, "HSE06-D3(BJ)": 0.91, "ωB97M-V": 0.94, "spread": "0.11 eV (13%)"}, "reaction_energy_with_the_by_product_in_the_gas_eV": {"r²SCAN+rVV10": 0.08, "rev-vdW-DF2": 0.09, "optB88-vdW": 0.02, "HSE06-D3(BJ)": 0.06, "ωB97M-V": 0.04, "spread": "0.07 eV"}, "desorption_barrier_of_the_by_product_eV": {"r²SCAN+rVV10": 0.4, "rev-vdW-DF2": 0.36, "optB88-vdW": 0.4, "HSE06-D3(BJ)": 0.39, "ωB97M-V": 0.37, "spread": "0.04 eV (10%)"}, "vibrations": "calculated", "log10_prefactor_per_second_at_250_C": 11.6}, "log10_rate_of_the_fastest_reaction_per_site_per_second": {"r²SCAN+rVV10": [0.1, 0.1, 0.0], "rev-vdW-DF2": [-0.7, -0.6, -0.5], "optB88-vdW": [0.3, 0.2, 0.2], "HSE06-D3(BJ)": [-0.7, -0.6, -0.5], "ωB97M-V": [-1.2, -1.0, -0.9], "spread": [1.5, 1.2, 1.1]}, "other_reactions": [{"equation": "AcOH → OAc* + H*, by O–H scission, opening one of the face's Si–O bonds", "notes_on_the_results": {"doubts": ["At 250 °C its product mostly falls back."]}}], "notes_on_the_results": {"doubts": ["The search for poses also met a reacted state (AcOH → C₂H₄O₂(CH₃)*, with what it took from the face in brackets) at about -1.0 eV in r²SCAN+rVV10, below the bound molecule and every product on the surface that is given. No path to it is given, so the molecule may be held more firmly than these values and rates suggest."]}}}, "inhibitor_layers": {"Cu(111)": {"form": "a layer of C₂H₃O₂ from AcOH, held by O–Cu bonds (AcOH → C₂H₃O₂* + ½ H₂)", "molecules_in_the_cell": 10, "molecules_per_nm2": 6.7, "height_Å": 4.5, "bonds_to_the_face": {"O–Cu": {"for_each_molecule": 2.2, "mean_Å": 2.01}}, "share_of_the_face_hidden_from_above": 0.97, "widest_opening_from_above_Å": 0.6, "widest_opening_with_one_missing_Å": 2.1, "energy_of_adding_the_first_eV": {"r²SCAN+rVV10": -0.81, "rev-vdW-DF2": -0.52, "optB88-vdW": -0.62, "spread": "0.29 eV (36%)"}, "loss_by_heat": {"equation": "C₂H₃O₂* → C₂H₃O* + O*", "doubts": ["An acid's layer on a metal may also decompose by C–H scission, which wasn't searched, and so may go far sooner than this.", "Some of these results are doubtful; see the notes after them."], "top_eV": {"r²SCAN+rVV10": 2.34, "rev-vdW-DF2": 2.34, "optB88-vdW": 2.38, "spread": "0.04 eV (2%)"}, "reaction_energy_eV": {"r²SCAN+rVV10": 2.23, "rev-vdW-DF2": 2.28, "optB88-vdW": 2.32, "spread": "0.09 eV (4%)"}, "vibrations": "calculated and estimated", "log10_rate_of_crossing_its_top_per_molecule_per_second": {"r²SCAN+rVV10": [-14.0, -8.8, -5.3], "rev-vdW-DF2": [-14.0, -8.8, -5.3], "optB88-vdW": [-14.5, -9.2, -5.6], "spread": [0.5, 0.4, 0.3]}, "notes_on_the_results": {"doubts": ["By r²SCAN+rVV10 at 250 °C its product mostly falls back, so its rate of crossing is an upper limit on its decomposing by this path.", "In C₂H₃O₂* → C₂H₃O* + O* nothing was followed to the gas. Its products lie where the path ended, which may be far above their lowest places. So the molecule may decompose nearly as fast as it crosses that top.", "At the top of C₂H₃O₂* → CH₃* + CO₂ one of the face's Cu atoms is pulled 3.0 Å out of it. The top's energy includes that, so it isn't the reaction's on a flat face."]}}, "loss_by_H₂": {"equation": "C₂H₃O₂* + H₂ → AcOH + H*", "doubts": ["Some of these results are doubtful; see the notes after them."], "top_eV": {"r²SCAN+rVV10": 0.69, "rev-vdW-DF2": 0.73, "optB88-vdW": 0.78, "spread": "0.09 eV (13%)"}, "reaction_energy_with_the_by_product_in_the_gas_eV": {"r²SCAN+rVV10": 0.86, "rev-vdW-DF2": 0.68, "optB88-vdW": 0.94, "spread": "0.26 eV (30%)"}, "the_same_with_the_product_settled_to_a_lower_form_which_the_rates_do_not_use_eV": {"r²SCAN+rVV10": 0.64, "rev-vdW-DF2": 0.46, "optB88-vdW": 0.72, "spread": "0.26 eV (41%)"}, "vibrations": "calculated", "log10_rate_per_molecule_per_second": {"r²SCAN+rVV10": [-5.0, -3.4, -2.3], "rev-vdW-DF2": [-5.5, -3.8, -2.6], "optB88-vdW": [-6.1, -4.2, -3.0], "spread": [1.1, 0.8, 0.7]}, "notes_on_the_results": {"doubts": ["A stretch of its way has no located saddle, and a higher one may lie there."]}}}, "SiOCH": {"form": "a layer of C₂H₃O₂ from AcOH, held by O–Si bonds, in place of some of the face's OH (AcOH + OH* → C₂H₃O₂* + H₂O)", "doubts": ["Some of these results are doubtful; see the notes after them."], "molecules_in_the_cell": 1, "molecules_per_nm2": 0.7, "height_Å": 2.2, "bonds_to_the_face": {"O–Si": {"for_each_molecule": 1.0, "mean_Å": 1.66}}, "share_of_the_face_hidden_from_above": 0.12, "widest_opening_from_above_Å": 12.2, "face's_protons_left_in_the_cell": {"O–H": 1}, "energy_of_adding_the_first_eV": {"r²SCAN+rVV10": 0.01, "rev-vdW-DF2": 0.06, "optB88-vdW": -0.03, "HSE06-D3(BJ)": 0.01, "ωB97M-V": -0.04, "spread": "0.10 eV"}, "loss_by_H₂": {"equation": "C₂H₃O₂* + H₂ → AcOH + H*", "top_eV": {"r²SCAN+rVV10": 1.41, "rev-vdW-DF2": 1.36, "optB88-vdW": 1.42, "HSE06-D3(BJ)": 1.37, "ωB97M-V": 1.59, "spread": "0.23 eV (16%)"}, "reaction_energy_with_the_by_product_in_the_gas_eV": {"r²SCAN+rVV10": 1.08, "rev-vdW-DF2": 0.92, "optB88-vdW": 1.07, "HSE06-D3(BJ)": 0.93, "ωB97M-V": 1.06, "spread": "0.16 eV (15%)"}, "vibrations": "calculated", "log10_rate_per_molecule_per_second": {"r²SCAN+rVV10": [-14.5, -11.2, -8.9], "rev-vdW-DF2": [-13.9, -10.6, -8.4], "optB88-vdW": [-14.7, -11.3, -8.9], "HSE06-D3(BJ)": [-14.0, -10.7, -8.5], "ωB97M-V": [-16.7, -12.9, -10.3], "spread": [2.8, 2.3, 1.9]}}, "notes_on_the_results": {"doubts": ["The layer that we call full hides 12% of the face, not counting the face's own groups, and has an opening 12.2 Å wide. Molecules in another form might fill that."]}}}, "precursor_on_a_full_layer": {"Cu(111)": {"cell": "1.48 nm², with 178 atoms in the slab and its layer, 2×2 k-points and a cutoff of 540 eV", "not_searched": ["The products of scission of its Ru–acac bond didn't keep their bonds as DFT relaxed them.", "The products of an attack at the O that anchors the inhibitor, with a ligand going to the face's Cu didn't keep their bonds as DFT relaxed them."], "whole_molecule": {"held_by": "no bond or hydrogen bond, going by distances", "shortest_distances_Å": {"its O to an inhibitor's H": 2.32}, "height_of_its_Ru_above_the_undisturbed_layer's_highest_heavy_atom_Å": 3.8, "bader_charge_of_the_bound_molecule_e": -0.04, "binding_energy_eV": {"r²SCAN+rVV10": -0.67, "rev-vdW-DF2": -0.47, "optB88-vdW": -0.84, "spread": "0.37 eV (55%)"}, "vibrations": "estimated", "desorption": {"log10_rate_constant_per_second": {"r²SCAN+rVV10": ["at once", "at once", "at once"], "rev-vdW-DF2": ["at once", "at once", "at once"], "optB88-vdW": [10.9, 12.6, "at once"]}}}, "fastest_reaction_by_r²SCAN+rVV10_at_250_C": {"equation": "Ru(acac)₃ → C₁₅H₂₀O₆Ru* + H*, by C–H scission", "doubts": ["Some of these results are doubtful; see the notes after them."], "sort": "scission of one of its C–H bonds", "lengths_at_its_top_Å": {"C–H, parting": 1.86}, "reaction_energy_eV": {"r²SCAN+rVV10": 0.88, "rev-vdW-DF2": 1.21, "optB88-vdW": 0.82, "spread": "0.39 eV (44%)"}, "vibrations": "estimated", "log10_prefactor_per_second_at_250_C": 10.9, "notes_on_the_results": {"doubts": ["By r²SCAN+rVV10 at 250 °C its H could return within a second, so its rate holds only if that H is carried off.", "Its product is a neutral RuC₁₅H₂₀O₆ with no bond to the face or the layer, which could desorb. That wasn't calculated, so its rate isn't that of anything's staying, and leaves out any escape before that product falls back.", "The search moved inhibitors by up to 2.1 Å across the face, and the energies include that. No barrier to those moves was calculated, so the layer may block more than this shows."]}}, "log10_rate_of_the_fastest_reaction_per_site_per_second": {"r²SCAN+rVV10": [-20.3, -17.4, -15.3], "rev-vdW-DF2": [-23.7, -17.6], "optB88-vdW": [-18.9, -16.3, -14.4]}}, "SiOCH": {"cell": "1.45 nm², with 114 atoms in the slab and its layer, 1×1 k-points and a cutoff of 540 eV", "doubts": ["Some of these results are doubtful; see the notes after them."], "whole_molecule": {"held_by": "no bond or hydrogen bond, going by distances", "shortest_distances_Å": {"its O to the face's H": 2.41}, "height_of_its_Ru_above_the_undisturbed_layer's_highest_heavy_atom_Å": 1.4, "bader_charge_of_the_bound_molecule_e": 0.01, "binding_energy_eV": {"r²SCAN+rVV10": -1.03, "rev-vdW-DF2": -0.97, "optB88-vdW": -1.43, "HSE06-D3(BJ)": -1.18, "spread": "0.46 eV (45%)"}, "vibrations": "estimated", "desorption": {"log10_prefactor_per_second_at_250_C": 19.3, "log10_rate_constant_per_second": {"r²SCAN+rVV10": [8.4, 10.5, 11.9], "rev-vdW-DF2": [9.0, 11.0, 12.3], "optB88-vdW": [3.6, 6.6, 8.6], "HSE06-D3(BJ)": [6.5, 9.0, 10.6], "spread": [5.4, 4.4, 3.7]}}}, "fastest_reaction_by_r²SCAN+rVV10_at_250_C": {"equation": "O–H* + Ru(acac)₃ → O–Ru(acac)₂* + Hacac", "sort": "exchange of its acac with the face's O–H", "lengths_at_its_top_Å": {"O–H, parting": 1.38, "H–O, forming": 1.09, "Ru–O, forming": 2.12}, "reaction_energy_with_the_by_product_in_the_gas_eV": {"rev-vdW-DF2": 1.51, "optB88-vdW": 1.3, "HSE06-D3(BJ)": 1.42}, "desorption_barrier_of_the_by_product_eV": {"rev-vdW-DF2": 1.26, "optB88-vdW": 1.51, "HSE06-D3(BJ)": 1.3}, "vibrations": "estimated", "log10_prefactor_per_second_at_250_C": 11.2}, "log10_rate_of_the_fastest_reaction_per_site_per_second": {"rev-vdW-DF2": [-20.9, -17.8, -15.6], "optB88-vdW": [-16.3, -13.5, -12.0], "HSE06-D3(BJ)": [-20.2, -17.2, -15.1]}, "other_reactions": [{"equation": "[C₂H₃O₂]* + Ru(acac)₃ → acac* + [C₂H₃O₂]Ru(acac)₂, where the inhibitor's group is in square brackets", "doubts": ["Some of these results are doubtful; see the notes after them."], "r²SCAN+rVV10": {"reaction_energy_with_the_by_product_in_the_gas_eV": 0.6}, "notes_on_the_results": {"doubts": ["Its saddle wasn't followed down to the reactants and the products.", "At its path's end the by-product is still bonded to a five-fold atom, so that is only an intermediate, and a higher saddle may follow.", "Other bonds changed too, or an inhibitor was pushed up, and the energies include that."]}}], "notes_on_the_results": {"doubts": ["The bound precursor comes within 2.6 Å of its periodic image, so its energy includes that contact.", "D3's coefficients for Ru switch near these structures, by a step of about 0.10 eV for each such atom, so HSE06-D3(BJ)'s values are less sure."]}}}, "precursor_on_a_layer_with_one_molecule_missing": {"Cu(111)": {"cell": "1.48 nm², with 171 atoms in the slab and its layer, 2×2 k-points and a cutoff of 540 eV", "not_searched": ["The products of an attack at the O that anchors the inhibitor, with a ligand going to the face's Cu didn't keep their bonds as DFT relaxed them."], "whole_molecule": {"held_by": "no bond or hydrogen bond, going by distances", "shortest_distances_Å": {"its H to an inhibitor's O": 2.22}, "height_of_its_Ru_above_the_undisturbed_layer's_highest_heavy_atom_Å": 3.1, "bader_charge_of_the_bound_molecule_e": -0.04, "binding_energy_eV": {"r²SCAN+rVV10": -1.08, "rev-vdW-DF2": -0.87, "optB88-vdW": -1.29, "spread": "0.42 eV (39%)"}, "vibrations": "estimated", "desorption": {"log10_prefactor_per_second_at_250_C": 19.6, "log10_rate_constant_per_second": {"r²SCAN+rVV10": [8.0, 10.2, 11.7], "rev-vdW-DF2": [10.6, 12.3, "at once"], "optB88-vdW": [5.5, 8.2, 10.0], "spread": [5.1, 4.1, null]}}}, "fastest_reaction_by_r²SCAN+rVV10_at_250_C": {"equation": "Ru(acac)₃ → C₁₅H₂₀O₆Ru* + H*, by C–H scission", "doubts": ["Some of these results are doubtful; see the notes after them."], "sort": "scission of one of its C–H bonds", "lengths_at_its_top_Å": {"C–H, parting": 1.93}, "barrier_eV": {"r²SCAN+rVV10": 1.66, "rev-vdW-DF2": 1.77, "optB88-vdW": 1.81, "spread": "0.15 eV (9%)"}, "reaction_energy_eV": {"r²SCAN+rVV10": 0.34, "rev-vdW-DF2": 0.61, "optB88-vdW": 0.23, "spread": "0.38 eV (112%)"}, "vibrations": "estimated", "log10_prefactor_per_second_at_250_C": 11.3, "notes_on_the_results": {"doubts": ["By r²SCAN+rVV10 at 250 °C its H could return within a second, so its rate holds only if that H is carried off.", "Its product is a neutral RuC₁₅H₂₀O₆ with no bond to the face or the layer, which could desorb. That wasn't calculated, so its rate isn't that of anything's staying, and leaves out any escape before that product falls back."]}}, "log10_rate_of_the_fastest_reaction_per_site_per_second": {"r²SCAN+rVV10": [-10.3, -9.2, -8.4], "rev-vdW-DF2": [-14.2, -12.3, -11.1], "optB88-vdW": [-9.6, -8.6, -7.9], "spread": [4.6, 3.7, 3.2]}}, "SiOCH": "The cell holds one molecule, so this is the clean surface."}, "comparison": {"about": "These are calculated steps on ideal slabs, and no forecast of whether or where a film grows, even where the methods agree. A rule that we built on such steps called 22 of 50 published cases of selective deposition rightly (44%), where always saying “no selectivity” gets 25. What follows comes from the same states as the rates above. The precursor's uptake is how often an empty site gains it for at least a second. Where the bound molecule stays that long, every collision is assumed to count, less any that a calculated saddle before that state turns back. Otherwise it's the collisions times the chance of its likeliest reaction that leaves its central atom there. It has a range where a product can fall back or carry that atom off, or where the whole molecule, if it ignored its neighbours, would fill most sites but leaves within a second, as the further step that uses that state up takes a second or no time. Where r²SCAN+rVV10 has a by-product leave within that second, its calculated exit is the further step, and gives no range. By our own criterion the inhibitor stays where a lone molecule takes the layer's form within 100 s at 100 Pa, and then can't return to the gas within a second. A form that loses an H to a metal, or an acidic one to a bare metallic nitride's N or a metal's adsorbed O (whose hop to the metal is assumed), stays instead unless it's over 0.2 eV uphill in free energy, with that H adsorbed or gone as H₂ at 0.1 Pa, and always where we lack the H's energy. The layer is then taken to be complete, unless heat removes one of its molecules, or takes one over the top of a scission on a metal (other than a β hydrogen's), within a second, which may only thin it, and the precursor then has no rate. Nor has it where a form that wouldn't last crosses such a top, or loses one of two fragments other than H, sooner than it returns to the gas. Otherwise, where no form stays the surface is taken to be clean, though a few molecules may still break there, and where only another form does, whose layer wasn't calculated, the precursor has no rate. A layer is full by our own cut-off on what a further molecule gains, and a missing molecule's site is as it was before the inhibitor came. Further bonds, cross-links and reactions of a molecule's leftover ligands are left out, and only a few sorts of loss were searched. A form that has given off a by-product is assumed not to return, though on a hydroxylated oxide it might, by taking a neighbouring OH's proton.", "the_inhibitor's_fate": {"Cu(111)": {"note": "These leave out a possible way of decomposing, which wasn't searched.", "r²SCAN+rVV10": ["stays", "stays", "stays"], "rev-vdW-DF2": ["stays", "stays", "stays but may not fill its layer"], "optB88-vdW": ["stays", "stays", "stays"]}, "SiOCH": {"note": "These leave out its decomposition, which has no calculated rate.", "r²SCAN+rVV10": ["stays", "stays", "stays"], "rev-vdW-DF2": ["stays", "stays", "stays"], "optB88-vdW": ["stays", "stays", "stays"], "HSE06-D3(BJ)": ["stays", "stays", "stays"], "ωB97M-V": ["stays", "stays", "stays"]}}, "at_250_C": {"the inhibitor": "By r²SCAN+rVV10, on Cu(111) the inhibitor stays, and on SiOCH it stays. On Cu(111) the layer's form lasts only if the H that it loses is carried off. On Cu(111) the layer may decompose far sooner than calculated, by a scission that wasn't searched. On SiOCH the layer that we call full hides only 12% of the face, not counting any groups of the face's own. On SiOCH no rate is given for the layer's loss by heat."}}, "run_times": {"about": "Measured hours of all the calculations that this pair draws on, most of which other records share. A card is a GPU.", "programs": ["dft", "dft", "PET-MAD-S 1.6.0", "dft-python", "simple-dftd3 1.7"], "r²SCAN+rVV10": {"core_hours": 6107.07}, "rev-vdW-DF2": {"core_hours": 331.28}, "optB88-vdW": {"core_hours": 265.21}, "HSE06-D3(BJ)": {"core_hours": 47.84, "card_hours": 0.09}, "ωB97M-V": {"core_hours": 1.04, "card_hours": 0.17}, "searches, and other runs": {"core_hours": 1238.94, "card_hours": 0.26}}}